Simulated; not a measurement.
{"formula": "In2BiTe", "space_group": "Cmcm", "property": "electric field gradients and quadrupole couplings", "method": {"name": "r²SCAN+rVV10", "program": "dft", "known_error": "In our tests on 74 crystals, 83 quadrupole couplings of various elements lay typically 10% from the measured ones, and within 25% four times in five, though small ones can be far off."}, "notes": ["The gradients are for atoms at rest. Vzz is the tensor's principal value of largest size. A coupling is the size of eQVzz/h, for the isotope's tabulated quadrupole moment Q (Stone, IAEA, INDC(NDS)-0833, 2021, and for Bi arXiv:2503.19488). A site's number counts its element's sites in the structure's order. The gradients are calculated with harder PAW data than usual, which can change the gradients at elements other than Bi by about a tenth.", "Spin–orbit coupling is left out, which can move the gradients at and beside In, Bi and Te. In our tests it moved some heavy elements' by next to nothing, and Bi's in Bi₂Se₃ by over half."], "caution": "Some of these results are doubtful; see the notes after them.", "values": {"sites": {"In1": {"Vzz_1e21_V_per_m2": 9.08, "asymmetry": 0.11, "isotope": "115In", "quadrupole_coupling_size_MHz": 169, "highest_NQR_line_MHz": 28.2}, "In2": {"Vzz_1e21_V_per_m2": -7.11, "asymmetry": 0.38, "isotope": "115In", "quadrupole_coupling_size_MHz": 133, "highest_NQR_line_MHz": 21.8}, "Bi": {"Vzz_1e21_V_per_m2": -6.38, "asymmetry": 0.47, "Vzz_axis": "along a", "isotope": "209Bi", "quadrupole_coupling_size_MHz": 65.1, "highest_NQR_line_MHz": 10.7}, "Te": {"Vzz_1e21_V_per_m2": 15.3, "asymmetry": 0.24}}}, "structure": {"cell": {"a": 4.617, "b": 18.112, "c": 6.227}, "sites": [["In", "4c", 0, 0.0868, 0.25], ["In", "4c", 0, 0.3159, 0.25], ["Bi", "4c", 0, 0.6897, 0.25], ["Te", "4c", 0, 0.9275, 0.25]], "relaxed_in": "r²SCAN+rVV10", "starting_structure": "a calculated one from the Alexandria database"}, "ground_state": {"method": "r²SCAN+rVV10", "program": "dft", "energy_above_hull_meV_per_atom": 76, "magnetic_order": "none"}, "notes_on_the_results": {"notes": ["At Bi, a coarser mesh of k-points changes the gradient by 12%.", "By Löwdin's projections, Bi's p orbital along the axis of Vzz holds 1.11 electrons, and the two across it 1.11 each on average. These counts move charge from anions to cations, so they compare only between sites with like neighbours, and to about 0.03 electron. In our tests an imbalance of under 0.2 electron followed the gradient poorly.", "At In1, In2 and Te, a coarser mesh of k-points may change the gradient by up to a quarter, or by 0.04 × 10²¹ V/m² where it is small.", "The remaining notes are on the crystal's structure and ground state.", "The crystal's relaxation began in space group Pnma with 16 atoms in the primitive cell, and ended within 0.03 Å of the higher symmetry of space group Cmcm."]}, "run_times": {"this_property": ["r²SCAN+rVV10 single point with electric field gradients, 2 runs (8 atoms, 800 eV cutoff): 39 s (750 k-points) and 69 s (1,512 k-points) on 16 vCPUs (AMD EPYC).", "r²SCAN+rVV10 single point (8 atoms, 360 k-points): 13 s on 16 vCPUs (AMD EPYC).", "Together these used 32 vCPU-minutes."]}}